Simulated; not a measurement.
{"formula": "Cu3Se2S", "space_group": "Cc", "property": "Bader charges", "method": {"name": "r²SCAN, with Bader's analysis of the density", "program": "our DFT code", "known_error": "In our tests on over 100 crystals, our DFT code's and VASP's mean charges of an element differed by 0.01 e in the median, and by about 0.3 e at most, in perchlorates, where our DFT code's match a calculation with all the electrons."}, "notes": ["A Bader charge is not an oxidation state: in a salt it's usually smaller, and in an alloy it also counts how the atoms share the space.", "Our own script averages the atoms' charges, and gives any maximum of the density on a bond between two like atoms of a non-metal or metalloid to those atoms.", "Electrons between the atoms, as in an electride, count as an atom's unless the density has a maximum there."], "caution": "The crystal's structure or ground state is in some doubt; see the notes after the results.", "values": {"mean_charges_e": {"Cu": 0.55, "Se": -0.48, "S": -0.69}, "mean_basin_volumes_Å3": {"Cu": 13.6, "Se": 25.8, "S": 22.5}}, "structure": {"cell": {"a": 6.574, "b": 11.315, "c": 6.571, "beta": 110.1}, "sites": [["Cu", "4a", 0, 0.0756, 0], ["Cu", "4a", 0.0044, 0.2415, 0.5165], ["Cu", "4a", 0.0278, 0.4165, 0.0162], ["Se", "4a", 0.384, 0.0833, 0.134], ["Se", "4a", 0.3864, 0.2512, 0.6343], ["S", "4a", 0.3876, 0.4187, 0.1383]], "relaxed_in": "r²SCAN", "starting_structure": "a calculated one from the Alexandria database"}, "ground_state": {"method": "r²SCAN", "program": "our DFT code", "energy_above_hull_meV_per_atom": 19, "magnetic_order": "none"}, "notes_on_the_results": {"notes": ["The remaining notes are on the crystal's structure and ground state.", "The crystal lies 19 meV per atom above another structure of this formula, one from OQMD in space group Cmcm."]}, "run_times": {"this_property": ["Our DFT code, r²SCAN single point with Bader charges (12 atoms, 448 k-points): 80 s on 16 vCPUs (Intel Xeon)."]}}